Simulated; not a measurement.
{"material": "amorphous B₆₇Si₃₃ oxynitride with 50% N", "nominal_atomic_percent": {"B": 28.73, "N": 28.56, "O": 28.56, "Si": 14.15}, "how_its_cells_were_made": "The learned potential PET-MAD-S 1.6 cooled 6 melts of about 98 atoms (starting temperature 3300 to 4200 K) at 92 to 120 K/ps, with its pressure corrected to DFT's, to 45% of their starting temperature, and then to 300 K in a few ps. VASP, in r²SCAN+rVV10 without spin, then relaxed each glass's atoms and volume at 0 K. Springs kept the hot anions from pairing. So fast a quench leaves more disorder than a real glass has, and the composition may really crystallise or unmix.", "caution": "Some of these results are doubtful; see the notes after them.", "cell": "Number 1 of 6. One cell's values scatter about the glass's.", "atoms_in_the_cell": {"B": 28, "N": 28, "O": 28, "Si": 14}, "structure": {"method": "A learned potential's quench, last relaxed in r²SCAN+rVV10 by our DFT code.", "cubic_cell_side_angstrom": 10.47, "positions_angstrom": {"B": [[9.67, 7.12, 4.5], [4.19, 6.51, 4.26], [0.64, 6.53, 8.3], [1.05, 0.42, 3.2], [0.74, 1.5, 5.4], [1.1, 8.15, 0.13], [1.37, 4.57, 5.07], [9.48, 1.97, 10.21], [4.21, 6.36, 8.67], [5.94, 6.32, 0.65], [5.99, 0.8, 0.97], [7.6, 8.82, 3.66], [8.94, 2.45, 5.84], [3.26, 2.85, 1.46], [7.11, 7.05, 8.92], [1.64, 6.65, 4.1], [7.0, 2.41, 10.08], [8.47, 8.98, 5.25], [3.43, 0.44, 9.33], [9.41, 4.7, 5.42], [8.88, 5.24, 1.54], [4.57, 8.9, 9.01], [3.17, 4.23, 9.69], [4.89, 6.29, 6.37], [2.14, 4.84, 2.64], [4.07, 9.77, 3.92], [2.64, 9.28, 1.79], [5.68, 5.06, 2.79]], "N": [[1.68, 10.33, 1.98], [3.86, 9.2, 2.67], [3.54, 5.69, 9.79], [1.02, 1.68, 6.85], [5.16, 6.82, 5.23], [8.66, 2.07, 7.18], [2.4, 8.25, 0.75], [6.22, 2.03, 0.7], [4.66, 7.68, 8.64], [8.13, 8.12, 9.27], [4.94, 7.31, 1.03], [8.74, 8.11, 4.09], [7.75, 10.07, 4.52], [4.41, 10.3, 5.03], [1.41, 5.24, 3.8], [9.11, 6.1, 5.4], [9.7, 6.22, 8.11], [0.68, 7.28, 9.55], [2.59, 3.74, 8.43], [8.61, 8.53, 6.59], [10.11, 0.11, 3.0], [4.3, 5.61, 7.42], [9.81, 1.56, 5.09], [4.47, 10.17, 9.43], [2.52, 3.48, 2.52], [9.13, 6.08, 0.6], [8.44, 3.67, 5.19], [1.67, 1.25, 4.22]], "O": [[10.45, 8.87, 0.59], [2.39, 1.18, 9.17], [2.53, 4.34, 5.77], [10.42, 2.19, 9.23], [4.17, 2.44, 4.59], [1.66, 6.19, 7.46], [9.79, 10.29, 8.27], [0.22, 4.26, 5.71], [7.94, 1.97, 3.21], [6.2, 5.29, 1.53], [3.71, 1.63, 7.01], [0.53, 7.42, 4.28], [3.71, 1.65, 2.04], [2.9, 7.1, 4.29], [6.46, 2.42, 8.8], [6.14, 1.67, 6.25], [7.2, 10.47, 8.06], [6.56, 8.32, 2.94], [8.35, 2.71, 10.2], [2.4, 5.78, 1.67], [9.7, 0.93, 0.6], [6.31, 4.14, 3.55], [4.53, 5.67, 3.21], [5.99, 9.99, 1.22], [8.75, 4.44, 2.56], [7.14, 6.53, 7.63], [3.44, 3.32, 0.2], [6.58, 6.29, 9.93]], "Si": [[2.4, 2.14, 7.78], [3.01, 2.15, 3.51], [8.62, 6.79, 6.9], [4.64, 1.34, 5.71], [9.43, 6.98, 9.71], [7.06, 1.56, 7.57], [5.34, 8.68, 1.94], [10.09, 1.38, 7.85], [8.84, 0.78, 3.9], [0.05, 10.26, 1.39], [2.72, 4.98, 7.25], [7.81, 3.54, 3.6], [3.31, 6.73, 0.71], [8.42, 9.38, 8.09]]}}, "density": {"method": "The volume that VASP's r²SCAN+rVV10 gave after the learned potential's quench.", "known_error": "It was 4% from the measured density (root mean square) in 45 oxide glasses and dense films.", "g_per_cm3": 2.22}, "thermal_conductivity": {"method": "Calculated by the harmonic theory of Allen and Feldman, in r²SCAN+rVV10 without spin, by our plane-wave PAW DFT code. That relaxed the cell's atoms again at its volume, to 0.003 eV/Å, and found its force constants by perturbation theory, at 500 eV and Γ. They were interpolated to 4×4×4 wavevectors, with the long-ranged forces of the Born charges. A mode's diffusivity sums its couplings to the others by the heat flux, and we gave that sum's delta function a Gaussian's standard deviation of 2 meV, which is four spacings of the lower half of the modes. The modes have Bose–Einstein statistics, and the structure is frozen at every temperature. Anharmonicity, the long free paths of sound waves, any electrons' heat and a film's interfaces are left out.", "known_error": "It usually reads low, and it failed its check on films. For about 55 bulk oxide glasses at room temperature, it gave a median 0.8 of the measured value, and 0.65 to 1.1 for eight in ten. About a quarter of those were measured as diffusivities, which we multiplied by our own heat capacities. For 19 oxide and nitride films the median was 0.8 too, but that range was 0.5 to 1.6, and it predicted the changes between one laboratory's films no better than assuming none. In–Zn and In–Ga–Zn oxides read 0.45 to 0.75, and no oxide of Hf or Zr could be checked. Other temperatures are nearly unchecked, and the cold values can be much lower still, as Si₃N₄'s was at 100 K.", "at_300_k_w_per_m_k": 0.833, "along_x_y_and_z_at_300_k_w_per_m_k": [0.773, 0.753, 0.974], "by_temperature_w_per_m_k": {"100 K": 0.35, "150 K": 0.51, "200 K": 0.64, "250 K": 0.746, "300 K": 0.833, "400 K": 0.964, "500 K": 1.05, "600 K": 1.12}}, "dielectric_response": {"method": "Perturbation theory in r²SCAN+rVV10 by our DFT code, on a shifted 2×2×2 mesh, with the ions' part from the harmonic modes at Γ. One soft mode can dominate that part in a cell.", "known_error": "These weren't themselves checked against measurements. In 356 oxide cells both constants were a median 2% above those of a method in VASP, whose static constant erred by about 25% against measured oxides. That one was 1.6 to 1.8 times too high for five of nine films with much La or Zr, and only 0.4 to 0.6 of the four highest measured constants, those of Nb₂O₅, SrTa₂O₆, LaLuO₃ and a bismuth borate.", "electronic_dielectric_constant": 2.89, "static_dielectric_constant": 5.0, "mean_born_charges_e": {"B": 2.09, "N": -1.99, "O": -1.76, "Si": 3.32}}, "notes_on_the_results": {"caution": ["In this cell, as last relaxed in r²SCAN+rVV10 by our DFT code, boron has only two neighbours within 2 Å at 6 of 28 sites. The learned potential's fast quench often leaves such atoms, which a real glass needn't have. In r²SCAN+rVV10, cells with them typically have a harmonic mode at 1,800 to 2,100 cm⁻¹, which cells without them lack."]}, "run_times": ["r²SCAN+rVV10 relaxation, perturbation theory with a field and Allen–Feldman sums in our DFT code (98 atoms): 298 s on 16 vCPUs (AMD EPYC)."]}